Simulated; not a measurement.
{"formula": "Na3Ta2NbN6", "space_group": "C2/m", "property": "relaxed structure and formation energy", "method": {"name": "r²SCAN", "program": "dft", "known_error": "On compounds other than oxides and halides in our tests, it missed measured formation enthalpies by 0.06 eV per atom and volumes by 1.6% on average. Its competing phases and elements may have used any of our builds. Put on one zero, their energies agreed within 0.13 meV per atom in nine of ten, but about one magnetic run in fifty ended in another state."}, "notes": ["A learned potential took the relaxation's first steps, and DFT finished it. No distortion of lower symmetry was looked for, except any that an order of spins or orbitals brings, so the crystal may be unstable against one.", "The values with spin–orbit coupling rest on a further run, with no atom moved. All the others leave it out.", "The hull is built from a list of measured and predicted phases of these elements, in the same method. Most of those were relaxed by a learned potential and then loosely by DFT, which in a few left the potential's cell as it was.", "In our tests the cohesive energies of 22 transition metals missed by 0.4 eV per atom on average, and a compound carries its elements' errors in proportion.", "A label such as Na1 counts that element's sites, in the structure's order.", "The formation energy is relative to bcc Na, bcc Ta, bcc Nb and N₂ molecules.", "Our list of phases has no other structure of this formula, so none was compared.", "The gap in r²SCAN is typically 20 to 30% too narrow, by our tests."], "structure": {"cell": {"a": 5.409, "b": 9.368, "c": 5.914, "beta": 107.75}, "sites": [["Na", "2a", 0, 0, 0], ["Na", "4g", 0, 0.3337, 0], ["Ta", "4h", 0, 0.1667, 0.5], ["Nb", "2d", 0, 0.5, 0.5], ["N", "4i", 0.2299, 0, 0.6932], ["N", "8j", 0.2317, 0.3328, 0.6932]], "relaxed_in": "r²SCAN", "before_relaxation": {"source": "a calculated one from the Alexandria database", "space_group": "C2/m", "cell": {"a": 5.444, "b": 9.43, "c": 5.986, "beta": 107.65}, "sites": [["Na", "2a", 0, 0, 0], ["Na", "4g", 0, 0.3339, 0], ["Ta", "4h", 0, 0.1667, 0.5], ["Nb", "2d", 0, 0.5, 0.5], ["N", "4i", 0.2288, 0, 0.6936], ["N", "8j", 0.2324, 0.3321, 0.6935]]}}, "values": {"formation_energy_eV_per_atom": -1.072, "energy_above_hull_meV_per_atom": 5, "cohesive_energy_eV_per_atom": 5.6, "band_gap_eV": 1.5, "gap_is_direct": false, "least_direct_gap_eV": 1.77, "density_g_per_cm3": 7.07, "volume_Å3_per_atom": 11.89, "magnetic_order": "none", "formation_energy_with_spin_orbit_eV_per_atom": -1.07, "band_gap_with_spin_orbit_eV": 1.45, "least_direct_gap_with_spin_orbit_eV": 1.77, "dimensions_of_bonding": 3, "is_polar": false, "nearest_neighbours_Å": {"Ta–N": 2.1, "Nb–N": 2.11, "Na–N": 2.49}, "neighbours": {"Na1": "6 N (2 at 2.49 and 4 at 2.50 Å) [NaN₆ octahedron, angles 77 to 103°]", "Na2": "6 N at 2.50 Å [NaN₆ octahedron, angles 77 to 103°]", "Ta": "6 N at 2.10 Å, 3 Nb at 3.12 Å and 3 Ta at 3.12 Å [TaN₆ octahedron, angles 84 to 96°]", "Nb": "6 N at 2.11 Å and 6 Ta at 3.12 Å [NbN₆ octahedron, angles 84 to 96°]", "N1": "2 Ta at 2.10 Å, 1 Nb at 2.11 Å and 3 Na (1 at 2.49 and 2 at 2.50 Å)", "N2": "2 Ta at 2.10 Å, 1 Nb at 2.11 Å and 3 Na at 2.50 Å"}, "shortest_distances_of_other_pairs_Å": {"Na–Na": 3.12, "Na–Nb": 3.34, "Na–Ta": 3.34}, "lowest_mixture_of_other_formulas": [{"formula": "NaTaN2", "space_group": "R-3m", "share_of_atoms": 0.667, "formation_energy_eV_per_atom": -1.116, "structure_is_from": "the Materials Project"}, {"formula": "NaNbN2", "space_group": "P2/c", "share_of_atoms": 0.333, "formation_energy_eV_per_atom": -0.998, "structure_is_from": "our own calculations"}], "energy_above_that_mixture_meV_per_atom": 5}, "notes_on_the_results": {"notes": ["Through its 6 N, each Na shares edges with 6 Na, 4 Ta and 2 Nb, and corners with 4 Ta and 2 Nb. Through its 6 N, Ta shares edges with 6 Na, 3 Ta and 3 Nb, and corners with 6 Na. Through its 6 N, Nb shares edges with 6 Na and 6 Ta, and corners with 6 Na.", "No moments survive from a start with parallel spins.", "The band gap is indirect, from Γ to the zone-boundary point k = (0, 1, 0). The least direct gap lies at a point near k = (0, 0.92, 0). Here k is in the reciprocal axes of the conventional cell."]}, "run_times": {"relaxation_and_ground_state": ["The learned potential PET-MAD, first guess at the structure, which DFT may not use (12 atoms): 12 s on 4 vCPUs (AMD EPYC).", "r²SCAN single point, 3 runs (12 atoms): from 8 s (45 k-points) to 24 s (256 k-points) on 4 vCPUs (Intel Xeon), summing to 50 s.", "r²SCAN relaxation (12 atoms, 63 k-points, 5 steps): 20 s on 4 vCPUs (Intel Xeon).", "r²SCAN single point with band energies, 3 runs (12 atoms, 63 k-points): from 7 s (bands at 10 k-points) to 16 s (bands at 114 k-points) on 4 vCPUs (Intel Xeon), summing to 35 s.", "r²SCAN+SOC single point with band energies (12 atoms, 45 k-points, bands at 12 k-points): 9 s on 16 vCPUs (Intel Xeon).", "Together these used 10 vCPU-minutes."]}}